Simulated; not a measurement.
{"formula": "Na2CeTbSe4", "space_group": "P2/m", "property": "refractive index and optical absorption", "method": {"name": "r²SCAN+rVV10 by independent particles, moved to HSE06's gap, without excitons, local fields, phonons or spin–orbit coupling", "program": "our DFT code", "known_error": "We have no test on magnets or with 4f electrons held in the core, and in our tests on 54 other crystals with direct gaps over 1.2 eV, it missed the refractive index measured below the gap by 3% on average."}, "notes": ["Spin–orbit coupling, which is left out, splits a partly filled f shell, and may change the gap and this spectrum markedly.", "The onsets share the error of HSE06's gap. We have no test on such magnets, and in our tests on 44 magnetic insulators of 3d metals HSE06 missed the measured gap by 0.7 eV on average.", "Coordinates of k are in the reciprocal axes of the conventional cell.", "The remaining notes are on the crystal's structure and ground state.", "Tb is calculated as trivalent, with its 4f electrons held in the core, so their moment and levels are left out. Its PAW file is pslibrary's, regenerated with an added f projector that was set by agreement with VASP.", "r²SCAN leaves the 4f electron of trivalent Ce at the Fermi level, which can make an insulator a metal. A partly filled 4f shell has several states in r²SCAN, and a calculation can end in one that is up to 0.1 eV per atom above the lowest.", "Beside the open 4f shell of trivalent Ce, Eu or Yb, the gap in r²SCAN+rVV10 usually opens at the 4f levels, and was 4 to 8 times too narrow in our tests on five oxides.", "r²SCAN+rVV10 can choose the wrong magnetic order, or give one to a crystal that really has none."], "caution": "Some of these results are doubtful; see the notes after them.", "values": {"refractive_index_at_long_wavelengths": 2.18, "electronic_permittivity": 4.74, "refractive_index_at_589_nm": 2.26, "refractive_index_at_589_nm_by_polarisation": {"perpendicular to the ab plane": 2.17, "along b": 2.3, "along a": 2.3}, "birefringence_at_long_wavelengths": 0.111, "birefringence_at_589_nm": 0.132, "abbe_number": null, "onset_of_direct_absorption_at_1_per_μm_eV": 2.89, "onset_above_band_gap_eV": 0.2, "onset_of_direct_absorption_at_10_per_μm_eV": 4.95, "direct_absorption_at_589_nm_per_μm": 0, "efficiency_of_an_ideal_solar_cell_0.5_μm_thick_by_direct_absorption_percent": 4.6}, "structure": {"cell": {"a": 7.298, "b": 4.208, "c": 7.274, "beta": 109.49}, "sites": [["Na", "1a", 0, 0, 0], ["Na", "1e", 0.5, 0.5, 0], ["Ce", "1f", 0, 0.5, 0.5], ["Tb", "1g", 0.5, 0, 0.5], ["Se", "2m", 0.2545, 0, 0.7388], ["Se", "2n", 0.2625, 0.5, 0.265]], "relaxed_in": "r²SCAN+rVV10", "starting_structure": "a calculated one from the Alexandria database"}, "ground_state": {"method": "r²SCAN+rVV10", "program": "our DFT code", "energy_above_hull_meV_per_atom": 5, "magnetic_order_without_the_4f_moments_of_Tb": "ferromagnetic", "kind_of_order_is_decided_in_this_method": false}, "notes_on_the_results": {"notes": ["Every transition is moved up by 1.97 eV, which makes the least direct gap 2.72 eV, as in HSE06. The band gap in HSE06 is 2.69 eV, and without a phonon or the flip of a spin nothing is absorbed between the two.", "The transition across r²SCAN+rVV10's least direct gap, at the zone-boundary point k = (0.5, 0.5, −0.5), is weak: its Kane energy 2|p|²/m is 0.03 eV, as a mean over polarisations. The first transition at that point whose mean Kane energy is 1 eV or more lies 2.21 eV higher.", "Some polarisation reaches 1 per μm at 2.82 eV, but from 4.21 to 4.72 eV none does, and only at 4.78 eV do they all. The first polarisation lies along b and the last along b, 0° apart. In between, the strongest absorption falls back to 0.40 per μm, at 3.69 eV.", "Up to 10 eV, the mean ε₂, smoothed by 0.1 eV, has peaks of 0.23 at 3.0 eV, 8.3 at 5.6 eV and 9.7 at 8.2 eV.", "The mean index rises by 0.0652 from 656 to 486 nm, for an Abbe number of 19.3, which doesn't count, since the crystal absorbs at or near those wavelengths.", "Sunlight (AM1.5G) offers 4.1 mA/cm² above the band gap of 2.69 eV, of which a film 500 nm thick on a mirror, with no reflection at its front, absorbs 2.1. With only the radiative loss of a perfect absorber with that gap, a film's efficiency would be 4.6%. That is as uncertain as the absorption near the edge.", "The shift exceeds the gap that it corrects, so the strength of the absorption near the edge is uncertain. Where that absorption is strong, the index is uncertain too, even at long wavelengths. In a magnet one shift for all transitions is crude, and those within an ion's own shell, which colour many such crystals, are missing. The 4f electrons of Tb are held in the core, so every transition from or to them is missing, and the real crystal can absorb light below these onsets. r²SCAN+rVV10 misplaces the f levels of Ce, so the transitions from or to them are unreliable.", "A weaker band lies below the main absorption, and the onset at 1 per μm may be either's.", "The remaining notes are on the crystal's structure and ground state.", "The magnetic order is undecided, since the lowest states are too close to rank with confidence."]}, "run_times": {"this_property": ["Our DFT code, HSE06 single point with band energies (8 atoms, 45 k-points, bands at 8 k-points, spin-polarised): 3.4 min on 16 vCPUs (Intel Xeon).", "Our DFT code, r²SCAN+rVV10 single point with independent-particle optics, 2 runs (8 atoms, 200 k-points, spin-polarised): 29 s (1 k-point for the optics, 30 empty bands) and 9.3 min (56 empty bands, k·p interpolation between the k-points) on 16 vCPUs.", "Together these used 3.5 vCPU-hours."]}}